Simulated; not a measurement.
{"series": "on several surfaces: first AlMe₂Cl monomer binds at X–H and loses Me as CH₄; and in this step O₃ enters the grafted atom's bond to Me", "what_changes": "the surface", "about": "These values are gathered from the members' own records, and the series may have further members that aren't given here. A pair of members is compared in the methods that have both. The methods disagree on it if two put it in opposite orders, each by more than any stated margin, and it's otherwise too close to tell if one is within that margin. Signs are counted likewise. A percentage is null where the mean size is within the margin. Agreement between methods doesn't show that they're right.", "quantities": [{"quantity": "the reaction energy, in eV", "methods_and_checks": ["Plane-wave PAW DFT on slabs in the DFT code, with no zero-point terms. A learned potential proposed the structures, r²SCAN+rVV10 converged them, and any other method is a single point on those. This sort of step hasn't been checked against measurements. Where 17 of our saddles' energies from the gas were set against experiments, mostly for small molecules on silicon and metals, r²SCAN+rVV10 was off by 0.38 eV on average (70% of their mean size), and too low in 16. On the same structures the error was 0.30 eV (55%) in rev-vdW-DF2, 0.28 eV (51%) in RPBE. RPBE has no dispersion term, so can put a state that dispersion binds, as it does a large adsorbed molecule, far too high. The methods' agreement is therefore also counted without it."], "members": [{"member": "hydroxylated α-Al₂O₃(0001), with 15.3 bridging OH per nm²", "note": "Its own record lists a doubt.", "r²SCAN+rVV10": -3.8, "HSE06-D3(BJ)": -3.68, "rev-vdW-DF2": -3.48, "RPBE": -2.79, "ωB97M-V": -3.96}, {"member": "α-cristobalite SiO₂(101) with 4.9 single silanols per nm²", "note": "Its own record lists a doubt.", "r²SCAN+rVV10": -3.53, "HSE06-D3(BJ)": -3.45, "rev-vdW-DF2": -3.2, "RPBE": -2.54, "ωB97M-V": -3.7}], "agreement": {"margin": 0.03, "all methods but RPBE": {"on_each_member's_sign": {"agree": 2, "disagree": 0}, "on_each_pair's_order": {"agree": 1, "disagree": 0}}, "all methods": {"on_each_member's_sign": {"agree": 2, "disagree": 0}, "on_each_pair's_order": {"agree": 1, "disagree": 0}}, "HSE06-D3(BJ) against r²SCAN+rVV10": {"on_each_member's_sign": {"agree": 2, "disagree": 0}, "on_each_pair's_order": {"agree": 1, "disagree": 0}, "mean_difference": 0.1, "mean_absolute_difference_as_percent_of_the_mean_size": 2.7, "mean_absolute_difference_in_changes_between_members_as_percent_of_their_mean_size": 14.8}, "rev-vdW-DF2 against r²SCAN+rVV10": {"on_each_member's_sign": {"agree": 2, "disagree": 0}, "on_each_pair's_order": {"agree": 1, "disagree": 0}, "mean_difference": 0.325, "mean_absolute_difference_as_percent_of_the_mean_size": 8.9, "mean_absolute_difference_in_changes_between_members_as_percent_of_their_mean_size": 3.7}, "ωB97M-V against r²SCAN+rVV10": {"on_each_member's_sign": {"agree": 2, "disagree": 0}, "on_each_pair's_order": {"agree": 1, "disagree": 0}, "mean_difference": -0.165, "mean_absolute_difference_as_percent_of_the_mean_size": 4.5, "mean_absolute_difference_in_changes_between_members_as_percent_of_their_mean_size": 3.7}, "RPBE against r²SCAN+rVV10": {"on_each_member's_sign": {"agree": 2, "disagree": 0}, "on_each_pair's_order": {"agree": 1, "disagree": 0}, "mean_difference": 1.0, "mean_absolute_difference_as_percent_of_the_mean_size": 27.3, "mean_absolute_difference_in_changes_between_members_as_percent_of_their_mean_size": 7.4}}}]}